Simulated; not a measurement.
{"formula": "Co5NiIr6", "space_group": "Immm", "property": "relaxed structure and formation energy", "method": {"name": "r²SCAN", "program": "our DFT code", "known_error": "On magnetic metals in our tests, it missed measured formation enthalpies by 0.08 eV per atom and volumes by 2% on average. Its competing phases and elements may have used any of our builds. Put on one zero, their energies agreed within 0.13 meV per atom in nine of ten, but about one magnetic run in fifty ended in another state."}, "notes": ["A learned potential took the relaxation's first steps, and DFT finished it. No distortion of lower symmetry was looked for, except any that an order of spins or orbitals brings, so the crystal may be unstable against one.", "The values with spin–orbit coupling rest on a further run, with no atom moved and the spins started along c. All the others leave it out. In our tests on six compounds, our DFT code and VASP differed by 0.01 eV per atom on average in the coupling's effect on the formation energy.", "The hull is built from a list of measured and predicted phases of these elements, in the same method. Most of those were relaxed by a learned potential and then loosely by DFT, which in a few left the potential's cell as it was.", "In our tests the cohesive energies of 22 transition metals missed by 0.4 eV per atom on average, and a compound carries its elements' errors in proportion.", "The states at the Fermi level are averaged over about 0.1 eV.", "A label such as Co1 counts that element's sites, in the structure's order.", "The formation energy is relative to ferromagnetic fcc Co (lower in r²SCAN than its usual form), ferromagnetic fcc Ni and fcc Ir.", "Our list of phases has no other structure of this formula, so none was compared.", "r²SCAN puts the magnetic metals Cr, Fe and Co too low in energy beside many of their compounds, so one that has been made can seem unstable, most of all where that element is among its competing phases. In our tests, the formation energies of CoSb, Co₂P, Zr₂Co, HfCo₂, FeGe, FeSi and Cr₃Si lay about 0.1 to 0.2 eV per atom above measured ones, but those of Pt's alloys with Cr or Fe (CrPt₃, FePt, FePt₃ and Fe₃Pt) lay about as far below.", "r²SCAN can give a metal moments that are too large, or that the real one lacks, and can choose the wrong order."], "structure": {"cell": {"a": 3.786, "b": 7.048, "c": 11.366}, "sites": [["Co", "2a", 0, 0, 0], ["Co", "4i", 0, 0, 0.3302], ["Co", "4j", 0.5, 0, 0.1669], ["Ni", "2d", 0.5, 0, 0.5], ["Ir", "4h", 0, 0.2487, 0.5], ["Ir", "8l", 0, 0.2507, 0.1661]], "relaxed_in": "r²SCAN", "before_relaxation": {"source": "a calculated one from the Alexandria database", "space_group": "Immm", "cell": {"a": 3.755, "b": 7.202, "c": 11.265}, "sites": [["Co", "2a", 0, 0, 0], ["Co", "4i", 0, 0, 0.3311], ["Co", "4j", 0.5, 0, 0.1681], ["Ni", "2d", 0.5, 0, 0.5], ["Ir", "4h", 0, 0.252, 0.5], ["Ir", "8l", 0, 0.2489, 0.1668]]}}, "values": {"formation_energy_eV_per_atom": 0.06, "energy_above_hull_meV_per_atom": 67, "cohesive_energy_eV_per_atom": 5.86, "band_gap_eV": 0.0, "states_at_fermi_level_per_eV_per_atom": 0.76, "unenhanced_sommerfeld_coefficient_mJ_per_K2_per_mol_of_atoms": 1.78, "density_g_per_cm3": 16.5, "volume_Å3_per_atom": 12.64, "magnetic_order": "antiferromagnetic", "kind_of_order_is_decided_in_this_method": true, "net_moment_μB_per_formula_unit": 0.0, "formation_energy_with_spin_orbit_eV_per_atom": 0.05, "band_gap_with_spin_orbit_eV": 0.0, "states_at_fermi_level_with_spin_orbit_per_eV_per_atom": 0.79, "dimensions_of_bonding": 3, "is_polar": false, "nearest_neighbours_Å": {"Co–Ir": 2.57, "Ni–Ir": 2.58}, "neighbours": {"Co1": "8 Ir at 2.59 Å and 4 Co at 2.68 Å [cuboctahedron]", "Co2": "8 Ir (2 at 2.57, 4 at 2.58 and 2 at 2.61 Å), 2 Co at 2.65 Å and 2 Ni at 2.70 Å [cuboctahedron]", "Co3": "8 Ir (6 at 2.59 and 2 at 2.60 Å) and 4 Co (2 at 2.65 and 2 at 2.68 Å) [cuboctahedron]", "Ni": "8 Ir at 2.58 Å and 4 Co at 2.70 Å [cuboctahedron]", "Ir1": "2 Ni at 2.58 Å, 6 Co (2 at 2.59, 2 at 2.60 and 2 at 2.61 Å) and 4 Ir at 2.67 Å [cuboctahedron]", "Ir2": "7 Co (1 at 2.57, 2 at 2.58 and 4 at 2.59 Å), 1 Ni at 2.58 Å and 4 Ir (2 at 2.67 and 2 at 2.69 Å) [cuboctahedron]"}, "shortest_distances_of_other_pairs_Å": {"Ni–Ni": 3.79}, "lowest_mixture_of_other_formulas": [{"formula": "Ir", "share_of_atoms": 0.5}, {"formula": "Co3Ni", "space_group": "P6_3/mmc", "share_of_atoms": 0.333, "formation_energy_eV_per_atom": -0.021, "structure_is_from": "the Materials Project"}, {"formula": "Co", "share_of_atoms": 0.167}], "energy_above_that_mixture_meV_per_atom": 67}, "run_times": {"relaxation_and_ground_state": ["The learned potential PET-OMat, first guess at the structure, which DFT may not use (12 atoms): 12 s on 4 vCPUs (Intel Xeon).", "Our DFT code, r²SCAN single point, 2 runs (12 atoms): 18 s (72 k-points, spin-polarised) and 26 s (288 k-points, light settings) on 4 vCPUs.", "Our DFT code, r²SCAN single point, 30 runs (spin-polarised): from 8 s (12 atoms, 288 k-points, light settings) to 1.8 min (24 atoms, 216 k-points, light settings) on 16 vCPUs, summing to 16 min.", "Our DFT code, r²SCAN relaxation, 4 runs (spin-polarised): from 33 s (24 atoms, 120 k-points, 5 steps) to 56 s (12 atoms, 675 k-points, 11 steps) on 16 vCPUs, summing to 3.0 min.", "Our DFT code, r²SCAN single point with band energies (24 atoms, 270 k-points, bands at 150 k-points, spin-polarised): 89 s on 16 vCPUs (AMD EPYC).", "Our DFT code, r²SCAN single point with density of states (24 atoms, 72 k-points, 576-point k-mesh for the density of states, spin-polarised): 43 s on 16 vCPUs (AMD EPYC).", "Our DFT code, r²SCAN+SOC single point with density of states (24 atoms, 72 k-points, 576-point k-mesh for the density of states): 3.6 min on 16 vCPUs (AMD EPYC).", "Together these used 6.8 vCPU-hours."]}}